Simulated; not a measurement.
{"formula": "K2FeP2O7", "space_group": "P-42_1m", "property": "lattice thermal conductivity", "of": {"temperature_K": 600}, "method": {"name": "the phonons' Boltzmann equation with three-phonon, four-phonon and isotope scattering but none by spins, and wave-like tunnelling between branches, on forces from r²SCAN+U", "program": "The DFT code, phono3py 4.13 and FourPhonon 1.3, with our own scripts for the force constants", "known_error": "In our tests near 300 K, some in PBEsol, crystals that were too anharmonic for this method or had imaginary modes came out at 0.3 to 4 times the measured value."}, "notes": ["The forces are those of the antiferromagnetic state that was calculated, at 0 K. Heat that the spins carry is left out, and so is their scattering of phonons. That scattering would lower the lattice's part, above all where the spins are disordered. In our test at 300 K, MnF₂, MnO and MnTe, and NiO and Fe₂O₃ with a U, came out at 0.7 to 1.4 times their measured conductivities, but Cr₂O₃ at 3.4 times.", "An element's sites are numbered in the order in which the structure lists them.", "Wavevectors q are in the reciprocal axes of the conventional cell.", "The remaining notes are on the crystal's structure and ground state.", "In our tests on oxides, the gap in r²SCAN with a U missed measured ones by 0.5 eV on average, and was about as often too wide as too narrow.", "r²SCAN+U can choose the wrong magnetic order, or give one to a crystal that really has none."], "caution": "Some of these results are doubtful; see the notes after them.", "values": {"conductivity_W_per_m_K": null}, "structure": {"cell": {"a": 8.118, "c": 5.511}, "sites": [["K", "4e", 0.1656, 0.6656, 0.4897], ["Fe", "2a", 0, 0, 0], ["P", "4e", 0.3665, 0.8665, 0.0389], ["O", "2c", 0, 0.5, 0.863], ["O", "4e", 0.3643, 0.8643, 0.7675], ["O", "8f", 0.0763, 0.2068, 0.8385]], "relaxed_in": "r²SCAN+U (U = 2.5 eV on Fe)", "starting_structure": "a measured one from the Crystallography Open Database"}, "ground_state": {"method": "r²SCAN+U", "program": "dft", "energy_above_hull_meV_per_atom": 0, "magnetic_order": "antiferromagnetic"}, "notes_on_the_results": {"notes": ["The conductivity isn't settled, since at 600 K the calculated widths of its phonons are on average 20.5% of their frequencies, counting none as over 100%, and we trust this perturbation theory only up to 8%. Without four-phonon scattering, whose calculated rates are unsure once they are so high, the mean width would be 8.2%. The fitted force constants give no imaginary phonon.", "The solution itself came to 0.81 W/(m K), as a mean over directions. That and the figures below may be far off, and count as no values. In our tests, crystals that were too anharmonic mostly came out at 0.4 to 0.9 times their measured conductivities, but CuI at 4 times. The force constants were fitted to the forces in 58 randomly displaced supercells, with Born charges found by perturbation theory with PBEsol+U, on the crystal as relaxed in that, with a U of 3.5 eV on Fe.", "By direction, the solution came to 0.92 W/(m K) in the plane of a and b, and 0.60 along c.", "The heat capacity is 2.41 MJ/(m³ K). In displacements as large as classical thermal motion's, the cubic forces are 20% of the harmonic ones. The strongest bonds set that figure, which says little of a loosely held atom. Over all the modes, most of which carry little heat, the phonons' widths are on average 20.5% of their frequencies, and would be 8.2% without four-phonon scattering. Four-phonon collisions make 45% of the scattering of those that carry the heat.", "Half of the heat is carried by phonons below 68 cm⁻¹, and nine tenths below 526, in a spectrum that reaches 1235 and whose widest gap runs from 696 to 895. Half is carried by free paths of over 0.62 nm, in modes that hold 1.5% of the heat capacity. Half is carried by phonons that are faster than 2.4 km/s, and half by those that live longer than 0.39 ps. These medians follow whichever modes still carry the heat, so more scattering can raise them.", "By frequency, in steps of 200 cm⁻¹ from zero, the shares of the heat are 65, 15, 12, 1, 1 and 4%, with 1% above 1200. By branch, counted from the lowest at each wavevector, the first 6 carry 17, 18, 12, 4, 0 and 1%, and the other 66 together 47%.", "These are the 8 modes with the largest shares of the heat on this mesh of 225 wavevectors, each with its number of equivalent wavevectors, its frequency, speed and lifetime, and their joint share: branch 3 at q = (0, 0, 1/9), ×2, 31 cm⁻¹, 4.5 km/s, 4.5 ps, 6.9%; branch 1 at q = (1/5, 0, 1/9), ×8, 29 cm⁻¹, 2.6 km/s, 3.0 ps, 6.3%; branch 2 at q = (1/5, 0, 0), ×4, 27 cm⁻¹, 3.0 km/s, 2.6 ps, 4.8%; branch 2 at q = (1/5, 0, 1/9), ×8, 32 cm⁻¹, 2.8 km/s, 1.8 ps, 4.6%; branch 3 at q = (1/5, 0, 0), ×4, 46 cm⁻¹, 4.6 km/s, 0.83 ps, 3.6%; branch 1 at q = (1/5, 0, 0), ×4, 21 cm⁻¹, 2.6 km/s, 1.5 ps, 2.0%; branch 1 at q = (1/5, 1/5, 0), ×4, 31 cm⁻¹, 2.8 km/s, 1.4 ps, 1.9%; branch 2 at q = (1/5, 1/5, 1/9), ×8, 38 cm⁻¹, 2.4 km/s, 1.1 ps, 1.7%. The modes nearest Γ also stand for the longer waves that the mesh misses, so their shares, and those of the lowest frequencies, depend on the mesh. The four-phonon rates are sampled at random, so the lifetime and share of a mode that is scattered mostly that way can be far off.", "It would be 36% higher without four-phonon scattering, the same with one isotope of each element, and the same by relaxation times. Tunnelling between modes gives 75% of it, or 0.61 W/(m K), which is left out of the shares of the heat above. Our own correction for the longest sound waves, which phono3py's mesh samples poorly, gives 3% of the conductivity. In grains of 100 nm, whose walls scatter every phonon, it is 0.80 W/(m K), or 99% as much. That includes 0.61 W/(m K) of tunnelling, which was calculated again with the walls' scattering added to the modes' widths. Of the heat in those grains, tunnelling aside, half is carried below 77 cm⁻¹ and nine tenths below 527, and the lowest three branches carry 46%. With tunnelling, the conductivity within such a grain is 0.91 W/(m K) along a, 0.91 along b and 0.58 along c. Tunnelling isn't calculated again for the mean values without four-phonon scattering and with one isotope of each element, but is held at 0.61 W/(m K).", "By the fitted force constants, the lowest optical mode at Γ is 67 cm⁻¹, with 68% of its kinetic energy on O (41% on O3 and 23% on O1) and 14% on Fe; and the lowest mode of the waves that double the cell, at X, is 48 cm⁻¹, with 51% of its kinetic energy on O (30% on O3 and 12% on O1), 19% on K, 17% on P and 14% on Fe. A mode can be low because its atoms are heavy, so these shares needn't show which atom is held most loosely.", "At 600 K its phonons are strongly damped. Heat then also shifts their frequencies, which is left out, and can change the value by a third or more. The widths and the four-phonon share may be too high, and the conductivity too low, since the crystal has stiff bonds, with phonons up to 1235 cm⁻¹, and where such bonds swing, as in a molecular ion, this method can overstate four-phonon scattering.", "A separate calculation of its harmonic spectrum, by frozen waves, found no imaginary mode at its own wavevectors.", "The remaining notes are on the crystal's structure and ground state.", "Learned potentials relaxed some other structures of this formula and put them higher, and DFT didn't calculate them, so one may still be lower."]}, "run_times": {"this_property": ["Drawing of randomly displaced supercells: 2 s on 4 vCPUs (AMD EPYC).", "r²SCAN+U single point, 62 runs (spin-polarised): from 20 s (96 atoms, 2 k-points) to 2.5 min (120 atoms, 2×2×2 k-mesh) on 16 vCPUs (AMD EPYC), summing to 46 min.", "PBEsol+U single point, 4 runs (24 atoms, spin-polarised): from 14 s (16 k-points, light settings) to 21 s (24 k-points) on 4 vCPUs (AMD EPYC), summing to 67 s.", "PBEsol+U single point (24 atoms, 175 k-points, spin-polarised): 19 s on 16 vCPUs (AMD EPYC).", "PBEsol+U search for the lowest filling of the orbitals, 2 runs (24 atoms, 8 k-points, spin-polarised, light settings): 15 to 38 s each on 4 vCPUs (AMD EPYC).", "PBEsol+U relaxation (24 atoms, 24 k-points, spin-polarised, 6 steps): 17 s on 16 vCPUs (AMD EPYC).", "PBEsol+U single point with band energies, 2 runs (24 atoms, 175 k-points, spin-polarised): 23 s (bands at 16 k-points) and 37 s (bands at 42 k-points) on 16 vCPUs (AMD EPYC).", "PBEsol+U DFPT permittivity and Born charges with their ground state (24 atoms, 24 k-points, further k-points of its own for the field's response, spin-polarised): 38 s on 16 vCPUs (AMD EPYC).", "phono3py and FourPhonon, phonon Boltzmann transport with three-phonon scattering and randomly sampled four-phonon processes, after a fit of force constants to given forces (24 atoms, 225 three-phonon q-points): 3.2 min on 16 vCPUs (AMD EPYC).", "Together these used 14 vCPU-hours."]}}